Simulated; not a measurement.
{"formula": "Ba2MgFe2B2P4O18", "space_group": "P-1", "property": "Bader charges", "method": {"name": "r²SCAN+U (U = 2.5 eV on Fe), with Bader's analysis of the density", "program": "our DFT code", "known_error": "In our tests on over 100 crystals, our DFT code's and VASP's mean charges of an element differed by 0.01 e in the median, and by about 0.3 e at most, in perchlorates, where our DFT code's match a calculation with all the electrons."}, "notes": ["Sites are numbered by element in the order of the structure's list, and are given only where an element's atoms differ by 0.05 e or more.", "A Bader charge is not an oxidation state: in a salt it's usually smaller, and in an alloy it also counts how the atoms share the space.", "Our own script averages the atoms' charges, and gives any maximum of the density on a bond between two like atoms of a non-metal or metalloid to those atoms.", "The remaining notes are on the crystal's structure and ground state.", "In our tests on oxides, the gap in r²SCAN with a U missed measured ones by 0.5 eV on average, and was about as often too wide as too narrow.", "r²SCAN+U can choose the wrong magnetic order, or give one to a crystal that really has none."], "values": {"mean_charges_e": {"Ba": 1.69, "Mg": 1.77, "Fe": 1.54, "B": 2.45, "P": 3.88, "O": -1.59}, "charges_of_unlike_sites_e": {"O1": -1.61, "O2": -1.57, "O3": -1.56, "O4": -1.59, "O5": -1.62, "O6": -1.62, "O7": -1.57, "O8": -1.61, "O9": -1.57}, "mean_basin_volumes_Å3": {"Ba": 23.6, "Mg": 5.7, "Fe": 10.0, "B": 1.2, "P": 2.8, "O": 14.8}}, "structure": {"cell": {"a": 5.358, "b": 8.111, "c": 8.244, "alpha": 89.76, "beta": 87.91, "gamma": 80.5}, "sites": [["Ba", "2i", 0.2207, 0.6193, 0.3123], ["Mg", "1a", 0, 0, 0], ["Fe", "2i", 0.2411, 0.698, 0.7901], ["B", "2i", 0.3886, 0.041, 0.7421], ["P", "2i", 0.2786, 0.3108, 0.9415], ["P", "2i", 0.2973, 0.2029, 0.4365], ["O", "2i", 0.0276, 0.2448, 0.978], ["O", "2i", 0.0516, 0.3104, 0.3874], ["O", "2i", 0.2295, 0.4483, 0.8112], ["O", "2i", 0.2345, 0.9396, 0.8175], ["O", "2i", 0.2407, 0.1448, 0.6125], ["O", "2i", 0.3642, 0.044, 0.3287], ["O", "2i", 0.3939, 0.3671, 0.0909], ["O", "2i", 0.4727, 0.1648, 0.8579], ["O", "2i", 0.4872, 0.6947, 0.5679]], "relaxed_in": "r²SCAN+U (U = 2.5 eV on Fe)", "starting_structure": "a calculated one from the Alexandria database"}, "ground_state": {"method": "r²SCAN+U", "program": "our DFT code", "energy_above_hull_meV_per_atom": 22, "magnetic_order": "antiferromagnetic"}, "notes_on_the_results": {"notes": ["The remaining notes are on the crystal's structure and ground state.", "Another structure of this formula, one from the Materials Project in space group P1, lies 12 meV per atom below the crystal."]}, "run_times": {"this_property": ["Our DFT code, r²SCAN+U single point with Bader charges (29 atoms, 112 k-points, spin-polarised): 2.4 min on 16 vCPUs (AMD EPYC)."]}}